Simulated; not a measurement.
{"material": "amorphous Mg₀.₉Hf₀.₁O₁.₁ on GaN", "family": "amorphous insulators on GaN and silicon carbide", "design": {"channel": "GaN", "host": "Mg", "guest": "Hf", "share": 0.1, "nitrogen": 0}, "what": "one cell of amorphous Mg₀.₉Hf₀.₁O₁.₁", "formula": "Hf6Mg54O66", "method": "Quenched from the melt with the learned potential PET-MAD, which also gave the vibrations, and relaxed with its cell in r²SCAN (our DFT code). The gap with vibrations is from one snapshot, so its difference from the gap at rest is noisy. A gap is at Γ. It passes over one filled level for every 20 anions, and up to as many empty ones that are spread over fewer than ten atoms. The optical permittivity is from r²SCAN in VASP.", "check_against_measurements": {"summary": "Barriers for holes were compared with 18 photoemission values from three groups, mostly of simple oxides on GaN. A change of insulator within one group's values was 0.63 eV off, against 1.03 eV for predicting no change, but among the metal oxides alone it was hardly better than predicting no change. Barriers for electrons failed the same check (1.6 eV off, no better than no change), and oxynitrides, the interface's own dipole and the other properties are unchecked.", "properties": {"barrier for holes": {"bar": "missed, with an error in a change of 0.63 eV, where 0.5 was allowed and predicting no change gives 1.03", "least_change_taken_as_resolved": "0.65 eV"}}, "failed": {"barrier for electrons": "an error in a change of 1.63 eV, against a bar of 0.50 and 1.60 for predicting no change"}}, "known_limit": "Against 12 measured cases on GaN and SiC, ten of this method's conduction edges were within about 0.8 eV, as often high as low. MgO's was about 3 eV too low, and that of an oxide of Al and Ti 1.5 eV too high. So a change in the barrier for electrons between insulators was no better than predicting none.", "caveats": ["By our own rule, a cell is partly crystallised if its cations' strongest Bragg peak is over half a perfect crystal's. Glassy ones have 0.15 to 0.4 of it, and some lie between.", "The hybrid's gaps of these glasses can miss those of real films by about 2 eV either way. Silica's is 9.9 eV against a measured 8.9 (Afanas'ev and Stesmans, 2000), and MgO's barriers on GaN are 2.3 eV for holes and 0.1 for electrons, against a measured 1.2 and 2.8 (Supardan and colleagues, 2019)."], "quench_ps": 13.8, "partly_crystallised": false, "density_g_cm3": 3.742, "optical_permittivity_zz": 2.992, "gap_ev": {"r2scan": 3.466, "hse06": 4.411, "dielectric_dependent_pbe0": 5.921, "dielectric_dependent_pbe0_with_vibrations": 5.775}, "cations": {"Hf": {"anions_around": 5.833, "median_bond_angstrom": 2.061}, "Mg": {"anions_around": 4.463, "median_bond_angstrom": 2.013}}, "largest_force_left_ev_angstrom": 0.042, "structure_from_learned_potential": {"lattice_angstrom": [[11.507, 0.0, 0.0], [0.0, 11.507, 0.0], [0.0, 0.0, 11.507]], "sites_fractional": [["Mg", 0.3264, 0.7405, 0.6815], ["O", 0.6867, 0.4278, 0.2973], ["O", 0.8547, 0.4315, 0.4796], ["O", 0.3614, 0.5905, 0.9991], ["O", 0.0652, 0.2343, 0.861], ["Mg", 0.8342, 0.213, 0.1024], ["Mg", 0.5822, 0.4047, 0.7227], ["Mg", 0.1284, 0.4356, 0.55], ["O", 0.2806, 0.8479, 0.0021], ["Mg", 0.4289, 0.0339, 0.6431], ["Mg", 0.6249, 0.2981, 0.0102], ["O", 0.5837, 0.9722, 0.2349], ["O", 0.6098, 0.5879, 0.5361], ["Mg", 0.5666, 0.6385, 0.7202], ["O", 0.9048, 0.9512, 0.3231], ["Hf", 0.072, 0.3993, 0.8067], ["Mg", 0.1839, 0.1486, 0.759], ["O", 0.5152, 0.3741, 0.4955], ["Mg", 0.174, 0.0936, 0.215], ["Hf", 0.6211, 0.8697, 0.1002], ["Mg", 0.5873, 0.8666, 0.8087], ["Mg", 0.6801, 0.1793, 0.7157], ["O", 0.1136, 0.0006, 0.8617], ["Mg", 0.4042, 0.4157, 0.9999], ["Mg", 0.5268, 0.1139, 0.1566], ["O", 0.1597, 0.0448, 0.3806], ["O", 0.9004, 0.6352, 0.6325], ["Mg", 0.0965, 0.1154, 0.9872], ["Mg", 0.2178, 0.3854, 0.3197], ["O", 0.7023, 0.138, 0.4154], ["Hf", 0.4791, 0.1217, 0.8871], ["O", 0.3346, 0.9012, 0.6168], ["Mg", 0.6778, 0.2525, 0.2882], ["O", 0.9129, 0.7566, 0.8645], ["O", 0.958, 0.1513, 0.5019], ["O", 0.3377, 0.0764, 0.7998], ["O", 0.6486, 0.5258, 0.8243], ["Mg", 0.9563, 0.0562, 0.6458], ["Mg", 0.9397, 0.9694, 0.1473], ["Mg", 0.7824, 0.4554, 0.91], ["Mg", 0.3351, 0.5958, 0.1747], ["O", 0.6695, 0.7782, 0.6895], ["Mg", 0.3361, 0.0484, 0.3609], ["Mg", 0.3136, 0.4016, 0.7064], ["Mg", 0.26, 0.9176, 0.8483], ["O", 0.5698, 0.0381, 0.7467], ["O", 0.2795, 0.2279, 0.3683], ["O", 0.8444, 0.1495, 0.7247], ["O", 0.2836, 0.3841, 0.8726], ["O", 0.793, 0.2979, 0.9586], ["O", 0.5687, 0.2607, 0.8236], ["O", 0.0784, 0.436, 0.2173], ["Mg", 0.8351, 0.7636, 0.7141], ["Mg", 0.6723, 0.7453, 0.5218], ["O", 0.345, 0.6854, 0.5221], ["O", 0.874, 0.2481, 0.2643], ["O", 0.7231, 0.3482, 0.6447], ["O", 0.1064, 0.8075, 0.4689], ["Mg", 0.5289, 0.7325, 0.292], ["O", 0.4668, 0.7775, 0.1344], ["Mg", 0.0263, 0.8659, 0.8068], ["O", 0.1651, 0.7832, 0.7352], ["Mg", 0.2037, 0.6541, 0.4176], ["Mg", 0.1655, 0.9021, 0.5966], ["Mg", 0.8605, 0.1072, 0.3718], ["O", 0.4524, 0.2312, 0.0233], ["Mg", 0.7952, 0.8213, 0.2838], ["Mg", 0.7514, 0.5607, 0.202], ["O", 0.9957, 0.3695, 0.6533], ["Hf", 0.1393, 0.1806, 0.4901], ["O", 0.7973, 0.8848, 0.1124], ["O", 0.0786, 0.3319, 0.4196], ["O", 0.8995, 0.5637, 0.2865], ["O", 0.1033, 0.5011, 0.9611], ["O", 0.7938, 0.5789, 0.0293], ["O", 0.4986, 0.2595, 0.2643], ["O", 0.4418, 0.5073, 0.6805], ["Mg", 0.6799, 0.432, 0.4783], ["O", 0.1922, 0.6849, 0.2364], ["Mg", 0.5245, 0.4303, 0.2326], ["Mg", 0.0417, 0.6032, 0.2013], ["Mg", 0.3459, 0.2417, 0.1673], ["Mg", 0.4142, 0.7466, 0.9703], ["O", 0.5652, 0.4535, 0.0619], ["O", 0.9351, 0.1, 0.033], ["O", 0.4532, 0.0789, 0.4799], ["Hf", 0.439, 0.5329, 0.4913], ["Mg", 0.8697, 0.2731, 0.5854], ["O", 0.5359, 0.9919, 0.9906], ["Mg", 0.9687, 0.6057, 0.9443], ["O", 0.6778, 0.7192, 0.2106], ["O", 0.128, 0.0637, 0.6254], ["Mg", 0.2466, 0.5537, 0.8831], ["O", 0.2192, 0.2793, 0.6301], ["O", 0.1759, 0.215, 0.1022], ["O", 0.316, 0.4146, 0.1625], ["Mg", 0.0709, 0.6586, 0.6382], ["Mg", 0.8955, 0.1854, 0.8807], ["O", 0.9454, 0.8901, 0.6492], ["Mg", 0.6235, 0.5961, 0.9808], ["O", 0.6361, 0.768, 0.9523], ["O", 0.8181, 0.7565, 0.4375], ["Mg", 0.1584, 0.3827, 0.0759], ["O", 0.1747, 0.5234, 0.7162], ["Mg", 0.3998, 0.8389, 0.4737], ["Mg", 0.943, 0.862, 0.4749], ["Mg", 0.8302, 0.7525, 0.013], ["Mg", 0.3546, 0.9048, 0.1577], ["Mg", 0.5947, 0.0068, 0.4028], ["Mg", 0.4446, 0.244, 0.4245], ["O", 0.9978, 0.7118, 0.078], ["Mg", 0.8565, 0.4788, 0.667], ["O", 0.9217, 0.4846, 0.8293], ["O", 0.4556, 0.5767, 0.3091], ["Mg", 0.1536, 0.8794, 0.3245], ["Hf", 0.9416, 0.3941, 0.3288], ["O", 0.3512, 0.0709, 0.1902], ["O", 0.2768, 0.4747, 0.4519], ["O", 0.1099, 0.9433, 0.1654], ["Mg", 0.1431, 0.7946, 0.0891], ["O", 0.5626, 0.8345, 0.4317], ["O", 0.6749, 0.1882, 0.1299], ["O", 0.3268, 0.8781, 0.3285], ["O", 0.0689, 0.5779, 0.4831], ["O", 0.4442, 0.7587, 0.801], ["Mg", 0.9023, 0.6087, 0.4603]]}, "structure_after_r2scan": {"lattice_angstrom": [[11.742, -0.058, -0.12], [-0.058, 11.453, 0.103], [-0.12, 0.103, 11.351]], "sites_fractional": [["Mg", 0.3273, 0.7453, 0.6829], ["O", 0.6783, 0.4321, 0.2982], ["O", 0.854, 0.4296, 0.4761], ["O", 0.3544, 0.5939, 0.9992], ["O", 0.0624, 0.2376, 0.8661], ["Mg", 0.8268, 0.2133, 0.1024], ["Mg", 0.5825, 0.4029, 0.715], ["Mg", 0.1284, 0.4317, 0.5502], ["O", 0.2811, 0.8473, 0.0042], ["Mg", 0.4293, 0.0328, 0.6436], ["Mg", 0.6202, 0.3029, 0.0044], ["O", 0.5942, 0.9731, 0.238], ["O", 0.6073, 0.5855, 0.5361], ["Mg", 0.5667, 0.6371, 0.7166], ["O", 0.9042, 0.955, 0.3241], ["Hf", 0.0708, 0.4032, 0.8071], ["Mg", 0.1822, 0.1523, 0.7677], ["O", 0.5149, 0.37, 0.5043], ["Mg", 0.1795, 0.0921, 0.2245], ["Hf", 0.6236, 0.8722, 0.0999], ["Mg", 0.5929, 0.8629, 0.8014], ["Mg", 0.6803, 0.1789, 0.7159], ["O", 0.1089, 0.0005, 0.8717], ["Mg", 0.3998, 0.4198, 0.9983], ["Mg", 0.5268, 0.1136, 0.1576], ["O", 0.1664, 0.0325, 0.3957], ["O", 0.9086, 0.6352, 0.6273], ["Mg", 0.0897, 0.1153, 0.9959], ["Mg", 0.2171, 0.3797, 0.3179], ["O", 0.7066, 0.1405, 0.4207], ["Hf", 0.4777, 0.1211, 0.8866], ["O", 0.3359, 0.9025, 0.6075], ["Mg", 0.6754, 0.2564, 0.2893], ["O", 0.9128, 0.7578, 0.8621], ["O", 0.9608, 0.1505, 0.5034], ["O", 0.336, 0.0751, 0.7999], ["O", 0.6482, 0.5244, 0.8209], ["Mg", 0.9562, 0.0562, 0.6502], ["Mg", 0.9403, 0.9693, 0.1495], ["Mg", 0.7826, 0.4573, 0.9054], ["Mg", 0.3311, 0.5957, 0.175], ["O", 0.6746, 0.7745, 0.6863], ["Mg", 0.3388, 0.0424, 0.3679], ["Mg", 0.3103, 0.4037, 0.7107], ["Mg", 0.2518, 0.9225, 0.8525], ["O", 0.5678, 0.0353, 0.7491], ["O", 0.2777, 0.2213, 0.3692], ["O", 0.8422, 0.146, 0.7251], ["O", 0.273, 0.388, 0.8769], ["O", 0.788, 0.2983, 0.9545], ["O", 0.5678, 0.2589, 0.8199], ["O", 0.0803, 0.4365, 0.2152], ["Mg", 0.8385, 0.7609, 0.7084], ["Mg", 0.6749, 0.7416, 0.5183], ["O", 0.3464, 0.6803, 0.5259], ["O", 0.8708, 0.2549, 0.2647], ["O", 0.7257, 0.348, 0.6447], ["O", 0.1047, 0.7978, 0.4754], ["Mg", 0.5326, 0.7289, 0.291], ["O", 0.4715, 0.7802, 0.1324], ["Mg", 0.028, 0.8646, 0.8045], ["O", 0.1705, 0.7896, 0.7385], ["Mg", 0.2079, 0.6422, 0.4161], ["Mg", 0.1708, 0.9081, 0.5889], ["Mg", 0.8599, 0.1104, 0.3725], ["O", 0.4481, 0.2335, 0.0185], ["Mg", 0.7915, 0.8284, 0.284], ["Mg", 0.7508, 0.5617, 0.2022], ["O", 0.9954, 0.367, 0.653], ["Hf", 0.1399, 0.1764, 0.495], ["O", 0.7981, 0.8865, 0.112], ["O", 0.0821, 0.3264, 0.4191], ["O", 0.9007, 0.5623, 0.2804], ["O", 0.1009, 0.5077, 0.9616], ["O", 0.793, 0.5799, 0.0274], ["O", 0.4973, 0.2601, 0.2649], ["O", 0.4405, 0.5039, 0.6827], ["Mg", 0.6789, 0.4309, 0.4779], ["O", 0.1925, 0.6857, 0.2367], ["Mg", 0.5216, 0.4322, 0.2295], ["Mg", 0.0427, 0.6043, 0.2], ["Mg", 0.3467, 0.24, 0.1648], ["Mg", 0.4129, 0.7484, 0.969], ["O", 0.5598, 0.4575, 0.0572], ["O", 0.9307, 0.104, 0.037], ["O", 0.4599, 0.0796, 0.4807], ["Hf", 0.4384, 0.5287, 0.4931], ["Mg", 0.8675, 0.2698, 0.5844], ["O", 0.5314, 0.9964, 0.9989], ["Mg", 0.9661, 0.6087, 0.9438], ["O", 0.6783, 0.7196, 0.2125], ["O", 0.126, 0.0624, 0.6355], ["Mg", 0.2395, 0.5606, 0.8831], ["O", 0.2178, 0.2791, 0.6335], ["O", 0.176, 0.2142, 0.1076], ["O", 0.3153, 0.4138, 0.1622], ["Mg", 0.0746, 0.6645, 0.6226], ["Mg", 0.8942, 0.1907, 0.8811], ["O", 0.945, 0.8903, 0.6473], ["Mg", 0.6272, 0.5982, 0.9757], ["O", 0.643, 0.7732, 0.9507], ["O", 0.8188, 0.7562, 0.4366], ["Mg", 0.1594, 0.383, 0.074], ["O", 0.1729, 0.5267, 0.7114], ["Mg", 0.4051, 0.8312, 0.4726], ["Mg", 0.9447, 0.8623, 0.4742], ["Mg", 0.829, 0.756, 0.0098], ["Mg", 0.3597, 0.9041, 0.158], ["Mg", 0.5978, 0.0087, 0.407], ["Mg", 0.4426, 0.244, 0.4247], ["O", 0.9981, 0.7171, 0.0777], ["Mg", 0.8617, 0.4775, 0.6619], ["O", 0.9216, 0.4838, 0.8289], ["O", 0.453, 0.5759, 0.3091], ["Mg", 0.159, 0.8693, 0.3268], ["Hf", 0.9479, 0.3954, 0.3295], ["O", 0.3534, 0.0691, 0.1945], ["O", 0.2776, 0.4715, 0.4503], ["O", 0.1087, 0.9456, 0.1692], ["Mg", 0.1421, 0.7999, 0.0881], ["O", 0.5634, 0.8324, 0.4324], ["O", 0.6698, 0.1941, 0.1295], ["O", 0.3277, 0.873, 0.3285], ["O", 0.0674, 0.569, 0.4697], ["O", 0.4511, 0.7556, 0.7985], ["Mg", 0.9033, 0.608, 0.4536]]}, "run_times": ["r²SCAN and HSE06 on the channel's crystal in our DFT code (4 atoms): 11 s on 16 vCPUs (Intel Xeon).", "melt, quench and vibrations of the glass with PET-MAD, 6 runs (126 atoms): 3,063 to 3,180 s each on 4 vCPUs (AMD EPYC).", "r²SCAN relaxation of the glass in our DFT code, 6 runs (126 atoms): 109 to 370 s each on 16 vCPUs (AMD EPYC, Intel Xeon).", "levels of the glass in our DFT code, once with HSE06 and twice with dielectric-dependent PBE0, 6 runs (126 atoms): 371 to 721 s each on 16 vCPUs (AMD EPYC).", "melt and quench of the insulator on the channel with PET-MAD, 10 runs (309 atoms): 768 to 3,282 s each on 16 vCPUs (AMD EPYC, Intel Xeon).", "r²SCAN relaxation of the stack in our DFT code, 10 runs (399 atoms): 414 to 1,823 s each on 16 vCPUs (Intel Xeon)."]}